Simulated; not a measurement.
{"formula": "Cu2P8Se3I2", "space_group": "Pbcm", "property": "spin–orbit splittings at the band edges", "method": {"name": "r²SCAN with spin–orbit coupling", "program": "dft", "known_error": "In our tests on 11 semiconductors with no atom heavier than tellurium, r²SCAN's split-off energies were typically 5% under the measured ones (in Carrier and Wei, arXiv:cond-mat/0403409), while its gaps are usually too narrow, and its spin splittings have had only one test against measurement (Sakano et al., arXiv:1205.3005)."}, "notes": ["The bands, and so the gap, were made self-consistent with spin–orbit coupling, with no atom moved.", "The crystal has an inversion, which with time reversal keeps every level twofold, so no band's spins are split.", "Coordinates of k are in the reciprocal axes of the conventional cell.", "The remaining notes are on the crystal's structure and ground state.", "r²SCAN+rVV10 puts Cu's and Ag's filled d levels too high, so such a compound's gap is typically 0.6 to 1.1 eV too narrow, and can close."], "structure": {"cell": {"a": 9.112, "b": 12.362, "c": 13.79}, "sites": [["Cu", "4d", 0.0049, 0.1259, 0.25], ["Cu", "4d", 0.1935, 0.4183, 0.25], ["P", "8e", 0.0757, 0.1932, 0.108], ["P", "8e", 0.1856, 0.0689, 0.0191], ["P", "8e", 0.2362, 0.1676, 0.6126], ["P", "8e", 0.4523, 0.2448, 0.5798], ["Se", "4c", 0.9044, 0.25, 0], ["Se", "8e", 0.3986, 0.0786, 0.1065], ["I", "4d", 0.0998, 0.9233, 0.25], ["I", "4d", 0.281, 0.6173, 0.25]], "relaxed_in": "r²SCAN+rVV10", "starting_structure": "a calculated one from the Materials Project"}, "values": {"r²SCAN_gap_without_the_coupling_eV": 1.48, "r²SCAN_gap_with_the_coupling_eV": 1.38, "valence_top_at": "zone-boundary point k = (0.5, 0, 0)", "conduction_bottom_at": "zone-boundary point k = (0.5, 0, 0)", "valence_spin_splitting_meV": 0, "valence_spin_splitting_coefficient_α_eV_Å": 0, "conduction_spin_splitting_meV": 0, "conduction_spin_splitting_coefficient_α_eV_Å": 0}, "ground_state": {"method": "r²SCAN+rVV10", "program": "dft", "energy_above_hull_meV_per_atom": 0, "magnetic_order": "none"}, "notes_on_the_results": {"notes": ["Without the coupling, neither edge is a threefold level that lies clear of the other bands, so no split-off energy is given."]}, "run_times": {"this_property": ["r²SCAN single point, 2 runs (60 atoms): 26 s (8 k-points) and 47 s (24 k-points) on 4 vCPUs (AMD EPYC 9R45).", "r²SCAN single point with band energies, 2 runs (60 atoms, 8 k-points): 46 s (bands at 53 k-points) and 48 s (bands at 30 k-points) on 16 vCPUs.", "r²SCAN+SOC single point with band energies (60 atoms, 8 k-points, with a search for the band edges over many further k-points): 2.2 min on 16 vCPUs (Intel Xeon).", "Together these used 66 vCPU-minutes."]}}